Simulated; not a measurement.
{"series": "Permittivity and gap: rutile TiO₂ with 2 Al for Ti and 1 O vacancy in 8 formula units, in the lowest arrangement found, as a (101) film strained towards the lattice of SnO₂", "what_changes": "the share of the misfit", "about": "These values are gathered from the members' own records, and the series may have further members that aren't given here. A pair of members is compared in the methods that have both. The methods disagree on it if two put it in opposite orders, each by more than any stated margin, and it's otherwise too close to tell if one is within that margin. Signs are counted likewise. A percentage is null where the mean size is within the margin. Agreement between methods doesn't show that they're right.", "quantities": [{"quantity": "1000 over the static permittivity normal to the film", "methods_and_checks": ["DFT in VASP at 0 K, in small ordered cells, from structures that the learned potential PET-MAD proposed. Each functional has its own relaxations. A ferroelectric cell's permittivity is that of one frozen domain. So a dopant or strain that makes it more polar can lower it here, and yet raise it at room temperature, by bringing the Curie point nearer. No such permittivity has a check against measurements. Of the checks against measurements that bear on such cells, r²SCAN+rVV10 passed 1 and missed 4, as the members' records say. It missed the check of changes with doping and alloying. A doped cell is one arrangement in one shape of cell, either of which can decide the sign of a change. Undoped rutile TiO₂ is much too soft here. Its permittivity in r²SCAN+rVV10 is about 270 along a and 440 along c, against a measured 90 and 167 at room temperature, and 115 and 251 at 4 K (Samara and Peercy). So it probably turns polar too readily with strain or dopants. In PBEsol even the stress-free crystal distorts, by its vibration at (½, ½, ¼), which the real one doesn't."], "members": [{"member": "0%", "note": "As the cell repeats, its added Al atoms form endless sheets of sites under 4.7 Å apart. By formal charges, its ions' shifts give a polarisation in µC/cm² of 12.4 in r²SCAN+rVV10, 13.7 in PBEsol and 11.5 in the LDA.", "r²SCAN+rVV10": 17.0, "PBEsol": 14.9, "LDA": 17.1}, {"member": "50%", "note": "As the cell repeats, its added Al atoms form endless sheets of sites under 4.7 Å apart. By formal charges, its ions' shifts give a polarisation in µC/cm² of 16.3 in r²SCAN+rVV10, 17.8 in PBEsol and 15.4 in the LDA. Since the film keeps the shear of its dopants' order, lengths in its plane differ by up to 1.2% in r²SCAN+rVV10 from those of an unsheared film on that electrode, whose permittivity could differ by tens of percent. Its own record lists a doubt.", "r²SCAN+rVV10": 15.2, "PBEsol": 12.9, "LDA": 15.2}, {"member": "100%", "note": "As the cell repeats, its added Al atoms form endless sheets of sites under 4.7 Å apart. By formal charges, its ions' shifts give a polarisation in µC/cm² of 21.6 in r²SCAN+rVV10, 23.8 in PBEsol and 21.1 in the LDA. Since the film keeps the shear of its dopants' order, lengths in its plane differ by up to 1.2% in r²SCAN+rVV10 from those of an unsheared film on that electrode, whose permittivity could differ by tens of percent. Its own record lists a doubt.", "r²SCAN+rVV10": 13.4, "PBEsol": 14.1, "LDA": 13.2}], "agreement": {"margin": 0.4, "all methods": {"on_each_member's_sign": {"agree": 3, "disagree": 0}, "on_each_pair's_order": {"agree": 2, "disagree": 1}}, "PBEsol against r²SCAN+rVV10": {"on_each_member's_sign": {"agree": 3, "disagree": 0}, "on_each_pair's_order": {"agree": 2, "disagree": 1}, "mean_difference": -1.23, "mean_absolute_difference_as_percent_of_the_mean_size": 11.2, "mean_absolute_difference_in_changes_between_members_as_percent_of_their_mean_size": 83.3}, "LDA against r²SCAN+rVV10": {"on_each_member's_sign": {"agree": 3, "disagree": 0}, "on_each_pair's_order": {"agree": 3, "disagree": 0}, "mean_difference": -0.0333, "mean_absolute_difference_as_percent_of_the_mean_size": 0.7, "mean_absolute_difference_in_changes_between_members_as_percent_of_their_mean_size": 8.3}}}, {"quantity": "1000 over the mean static permittivity", "methods_and_checks": ["DFT in VASP at 0 K, in small ordered cells, from structures that the learned potential PET-MAD proposed. Each functional has its own relaxations. A ferroelectric cell's permittivity is that of one frozen domain. So a dopant or strain that makes it more polar can lower it here, and yet raise it at room temperature, by bringing the Curie point nearer. No such permittivity has a check against measurements. Of the checks against measurements that bear on such cells, r²SCAN+rVV10 passed 1 and missed 4, as the members' records say. It missed the check of changes with doping and alloying. A doped cell is one arrangement in one shape of cell, either of which can decide the sign of a change. Undoped rutile TiO₂ is much too soft here. Its permittivity in r²SCAN+rVV10 is about 270 along a and 440 along c, against a measured 90 and 167 at room temperature, and 115 and 251 at 4 K (Samara and Peercy). So it probably turns polar too readily with strain or dopants. In PBEsol even the stress-free crystal distorts, by its vibration at (½, ½, ¼), which the real one doesn't."], "members": [{"member": "0%", "note": "As the cell repeats, its added Al atoms form endless sheets of sites under 4.7 Å apart. By formal charges, its ions' shifts give a polarisation in µC/cm² of 12.4 in r²SCAN+rVV10, 13.7 in PBEsol and 11.5 in the LDA.", "r²SCAN+rVV10": 23.8, "PBEsol": 22.1, "LDA": 23.1}, {"member": "50%", "note": "As the cell repeats, its added Al atoms form endless sheets of sites under 4.7 Å apart. By formal charges, its ions' shifts give a polarisation in µC/cm² of 16.3 in r²SCAN+rVV10, 17.8 in PBEsol and 15.4 in the LDA. Since the film keeps the shear of its dopants' order, lengths in its plane differ by up to 1.2% in r²SCAN+rVV10 from those of an unsheared film on that electrode, whose permittivity could differ by tens of percent. Its own record lists a doubt.", "r²SCAN+rVV10": 20.9, "PBEsol": 18.3, "LDA": 20.5}, {"member": "100%", "note": "As the cell repeats, its added Al atoms form endless sheets of sites under 4.7 Å apart. By formal charges, its ions' shifts give a polarisation in µC/cm² of 21.6 in r²SCAN+rVV10, 23.8 in PBEsol and 21.1 in the LDA. Since the film keeps the shear of its dopants' order, lengths in its plane differ by up to 1.2% in r²SCAN+rVV10 from those of an unsheared film on that electrode, whose permittivity could differ by tens of percent. Its own record lists a doubt.", "r²SCAN+rVV10": 15.9, "PBEsol": 17.3, "LDA": 15.5}], "agreement": {"margin": 0.4, "all methods": {"on_each_member's_sign": {"agree": 3, "disagree": 0}, "on_each_pair's_order": {"agree": 3, "disagree": 0}}, "PBEsol against r²SCAN+rVV10": {"on_each_member's_sign": {"agree": 3, "disagree": 0}, "on_each_pair's_order": {"agree": 3, "disagree": 0}, "mean_difference": -0.967, "mean_absolute_difference_as_percent_of_the_mean_size": 9.4, "mean_absolute_difference_in_changes_between_members_as_percent_of_their_mean_size": 50.6}, "LDA against r²SCAN+rVV10": {"on_each_member's_sign": {"agree": 3, "disagree": 0}, "on_each_pair's_order": {"agree": 3, "disagree": 0}, "mean_difference": -0.5, "mean_absolute_difference_as_percent_of_the_mean_size": 2.5, "mean_absolute_difference_in_changes_between_members_as_percent_of_their_mean_size": 3.8}}}, {"quantity": "the permittivity between fields of ±1 MV/cm normal to the film", "methods_and_checks": ["DFT in VASP at 0 K, in small ordered cells, from structures that the learned potential PET-MAD proposed. Each functional has its own relaxations. Of the checks against measurements that bear on such cells, r²SCAN+rVV10 passed none and missed 1, as the members' records say. A doped cell is one arrangement in one shape of cell, either of which can decide the sign of a change."], "members": [{"member": "0%", "note": "As the cell repeats, its added Al atoms form endless sheets of sites under 4.7 Å apart.", "r²SCAN+rVV10": 58.1, "PBEsol": 65.8, "LDA": 58.0}, {"member": "50%", "note": "As the cell repeats, its added Al atoms form endless sheets of sites under 4.7 Å apart. Since the film keeps the shear of its dopants' order, lengths in its plane differ by up to 1.2% in r²SCAN+rVV10 from those of an unsheared film on that electrode, whose permittivity could differ by tens of percent. Its own record lists a doubt.", "r²SCAN+rVV10": 64.8, "PBEsol": 75.5, "LDA": 64.6}, {"member": "100%", "note": "As the cell repeats, its added Al atoms form endless sheets of sites under 4.7 Å apart. Since the film keeps the shear of its dopants' order, lengths in its plane differ by up to 1.2% in r²SCAN+rVV10 from those of an unsheared film on that electrode, whose permittivity could differ by tens of percent. Its own record lists a doubt.", "r²SCAN+rVV10": 76.1, "PBEsol": 73.7, "LDA": 78.3}], "agreement": {"margin": 2.2, "all methods": {"on_each_member's_sign": {"agree": 3, "disagree": 0}, "on_each_pair's_order": {"agree": 2, "disagree": 0, "too_close_to_tell": 1}}, "PBEsol against r²SCAN+rVV10": {"on_each_member's_sign": {"agree": 3, "disagree": 0}, "on_each_pair's_order": {"agree": 2, "disagree": 0, "too_close_to_tell": 1}, "mean_difference": 5.33, "mean_absolute_difference_as_percent_of_the_mean_size": 10.5, "mean_absolute_difference_in_changes_between_members_as_percent_of_their_mean_size": 72.8}, "LDA against r²SCAN+rVV10": {"on_each_member's_sign": {"agree": 3, "disagree": 0}, "on_each_pair's_order": {"agree": 3, "disagree": 0}, "mean_difference": 0.633, "mean_absolute_difference_as_percent_of_the_mean_size": 1.3, "mean_absolute_difference_in_changes_between_members_as_percent_of_their_mean_size": 13.3}}}, {"quantity": "the gap, in eV", "methods_and_checks": ["DFT in VASP at 0 K, in small ordered cells, from structures that the learned potential PET-MAD proposed. Each functional has its own relaxations, but for the hybrids and any G₀W₀, which are on the r²SCAN+rVV10 structures. Of the checks against measurements that bear on such cells, HSE06 passed 1 and missed none, as the members' records say. A doped cell is one arrangement in one shape of cell, either of which can decide the sign of a change."], "members": [{"member": "0%", "note": "As the cell repeats, its added Al atoms form endless sheets of sites under 4.7 Å apart.", "r²SCAN+rVV10": 2.57, "PBEsol": 2.17, "LDA": 2.14, "HSE06": 3.8, "dielectric-dependent hybrid": 3.78}, {"member": "50%", "note": "As the cell repeats, its added Al atoms form endless sheets of sites under 4.7 Å apart. Since the film keeps the shear of its dopants' order, lengths in its plane differ by up to 1.2% in r²SCAN+rVV10 from those of an unsheared film on that electrode, whose permittivity could differ by tens of percent. Its own record lists a doubt.", "r²SCAN+rVV10": 2.54, "PBEsol": 2.17, "LDA": 2.11, "HSE06": 3.77, "dielectric-dependent hybrid": 3.8}, {"member": "100%", "note": "As the cell repeats, its added Al atoms form endless sheets of sites under 4.7 Å apart. Since the film keeps the shear of its dopants' order, lengths in its plane differ by up to 1.2% in r²SCAN+rVV10 from those of an unsheared film on that electrode, whose permittivity could differ by tens of percent. Its own record lists a doubt.", "r²SCAN+rVV10": 2.62, "PBEsol": 2.29, "LDA": 2.18, "HSE06": 3.83, "dielectric-dependent hybrid": 3.93}], "agreement": {"margin": 0.02, "all methods": {"on_each_member's_sign": {"agree": 3, "disagree": 0}, "on_each_pair's_order": {"agree": 2, "disagree": 0, "too_close_to_tell": 1}}, "PBEsol against r²SCAN+rVV10": {"on_each_member's_sign": {"agree": 3, "disagree": 0}, "on_each_pair's_order": {"agree": 2, "disagree": 0, "too_close_to_tell": 1}, "mean_difference": -0.367, "mean_absolute_difference_as_percent_of_the_mean_size": 14.2, "mean_absolute_difference_in_changes_between_members_as_percent_of_their_mean_size": 87.5}, "LDA against r²SCAN+rVV10": {"on_each_member's_sign": {"agree": 3, "disagree": 0}, "on_each_pair's_order": {"agree": 3, "disagree": 0}, "mean_difference": -0.433, "mean_absolute_difference_as_percent_of_the_mean_size": 16.8, "mean_absolute_difference_in_changes_between_members_as_percent_of_their_mean_size": 12.5}, "HSE06 against r²SCAN+rVV10": {"on_each_member's_sign": {"agree": 3, "disagree": 0}, "on_each_pair's_order": {"agree": 3, "disagree": 0}, "mean_difference": 1.22, "mean_absolute_difference_as_percent_of_the_mean_size": 47.5, "mean_absolute_difference_in_changes_between_members_as_percent_of_their_mean_size": 25.0}, "dielectric-dependent hybrid against r²SCAN+rVV10": {"on_each_member's_sign": {"agree": 3, "disagree": 0}, "on_each_pair's_order": {"agree": 2, "disagree": 0, "too_close_to_tell": 1}, "mean_difference": 1.26, "mean_absolute_difference_as_percent_of_the_mean_size": 48.9, "mean_absolute_difference_in_changes_between_members_as_percent_of_their_mean_size": 125.0}}}]}